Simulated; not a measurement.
{"formula": "Ag2MgSnSe4", "space_group": "I-42m", "property": "relaxed structure and formation energy", "method": {"name": "r²SCAN+rVV10", "program": "dft", "known_error": "On compounds with a large volume per atom in our tests, it missed measured formation enthalpies by 0.06 eV per atom and volumes by 1.7% on average. Its competing phases and elements may have used any of our builds. Put on one zero, their energies agreed within 0.13 meV per atom in nine of ten, but about one magnetic run in fifty ended in another state."}, "notes": ["A learned potential took the relaxation's first steps, and DFT finished it. No distortion of lower symmetry was looked for, except any that an order of spins or orbitals brings, so the crystal may be unstable against one.", "The values with spin–orbit coupling rest on a further run, with no atom moved. All the others leave it out.", "The hull is built from a list of measured and predicted phases of these elements, in the same method. Most of those were relaxed by a learned potential and then loosely by DFT, which in a few left the potential's cell as it was.", "In our tests the cohesive energies of 22 transition metals missed by 0.4 eV per atom on average, and a compound carries its elements' errors in proportion.", "The formation energy is relative to fcc Ag, hcp Mg, grey Sn and trigonal Se.", "r²SCAN+rVV10 puts Cu's and Ag's filled d levels too high, so such a compound's gap is typically 0.6 to 1.1 eV too narrow, and can close."], "caution": "Some of these results are doubtful; see the notes after them.", "values": {"formation_energy_eV_per_atom": -0.551, "energy_above_hull_meV_per_atom": 32, "cohesive_energy_eV_per_atom": 3.35, "band_gap_eV": 0.44, "gap_is_direct": true, "least_direct_gap_eV": 0.44, "density_g_per_cm3": 5.19, "volume_Å3_per_atom": 26.97, "magnetic_order": "none", "formation_energy_with_spin_orbit_eV_per_atom": -0.548, "band_gap_with_spin_orbit_eV": 0.39, "least_direct_gap_with_spin_orbit_eV": 0.39, "dimensions_of_bonding": 3, "is_polar": false, "nearest_neighbours_Å": {"Sn–Se": 2.55, "Mg–Se": 2.59, "Ag–Se": 2.63}, "neighbours": {"Ag": "4 Se at 2.63 Å [AgSe₄ tetrahedron, angles 105 to 112°]", "Mg": "4 Se at 2.59 Å [MgSe₄ tetrahedron]", "Sn": "4 Se at 2.55 Å [SnSe₄ tetrahedron]", "Se": "1 Sn at 2.55 Å, 1 Mg at 2.59 Å and 2 Ag at 2.63 Å"}, "lowest_mixture_of_other_formulas": [{"formula": "Ag8SnSe6", "space_group": "Pmn2_1", "share_of_atoms": 0.469, "formation_energy_eV_per_atom": -0.191, "structure_is_from": "the Materials Project"}, {"formula": "SnSe2", "space_group": "P-3m1", "share_of_atoms": 0.281, "formation_energy_eV_per_atom": -0.443, "structure_is_from": "the Materials Project"}, {"formula": "MgSe", "space_group": "Fm-3m", "share_of_atoms": 0.25, "formation_energy_eV_per_atom": -1.473, "structure_is_from": "the Materials Project"}], "energy_above_that_mixture_meV_per_atom": 32}, "structure": {"cell": {"a": 5.906, "c": 12.373}, "sites": [["Ag", "4d", 0, 0.5, 0.25], ["Mg", "2a", 0, 0, 0], ["Sn", "2b", 0, 0, 0.5], ["Se", "8i", 0.2475, 0.2475, 0.3788]], "relaxed_in": "r²SCAN+rVV10", "before_relaxation": {"source": "a calculated one, made by putting other elements into a structure from the Materials Project or the Crystallography Open Database and relaxing it with the learned potential PET-OMat", "space_group": "I-42m", "cell": {"a": 6.008, "c": 12.493}, "sites": [["Ag", "4d", 0, 0.5, 0.25], ["Mg", "2a", 0, 0, 0], ["Sn", "2b", 0, 0, 0.5], ["Se", "8i", 0.2478, 0.2478, 0.378]]}}, "notes_on_the_results": {"notes": ["With a gap as narrow as this crystal's, r²SCAN+rVV10 can put the wrong valley lowest, as it does in Ge.", "Through its 4 Se, Ag shares corners with 4 Ag (Ag–Se–Ag 105°), 4 Mg and 4 Sn. Through its 4 Se, Mg shares corners with 8 Ag and 4 Sn. Through its 4 Se, Sn shares corners with 8 Ag and 4 Mg.", "Another structure of this formula, one from Alexandria in space group I-4, lies 13 meV per atom below the crystal. That structure has a formation energy of −0.564 eV per atom and 26.8 Å³ per atom, and is listed with 8 atoms in its primitive cell. On its own mesh of k-points, that structure's gap is 0.8 eV in r²SCAN+rVV10 (a full calculation, which looks between those k-points, may find it up to 1 eV narrower, or closed).", "No moments survive from a start with parallel spins.", "The band gap is direct, at Γ."]}, "run_times": {"relaxation_and_ground_state": ["r²SCAN+rVV10 single point, 4 runs (8 atoms): from 11 s (75 k-points) to 17 s (75 k-points, spin-polarised) on 4 vCPUs, summing to 59 s.", "r²SCAN+rVV10 relaxation (8 atoms, 75 k-points, 5 steps): 14 s on 4 vCPUs (AMD EPYC).", "r²SCAN+rVV10 single point with band energies, 2 runs (8 atoms, 147 k-points): 11 s (bands at 3 k-points) and 23 s (bands at 70 k-points) on 4 vCPUs (AMD EPYC).", "r²SCAN+rVV10+SOC single point with band energies (8 atoms, 75 k-points, bands at 8 k-points): 11 s on 16 vCPUs (AMD EPYC).", "Together these used 10 vCPU-minutes."]}}